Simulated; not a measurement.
{"formula": "La9In2Ga", "space_group": "P4/mmm", "property": "plasma frequency and Fermi velocity", "method": {"name": "r²SCAN", "program": "The DFT code and BoltzTraP2 26.3.1", "known_error": "In our tests on 28 metals, its plasma frequencies missed the measured ones by 13% in the median and were mostly too high, most of all in the magnets Fe and FeSn, at 1.7 and 2.6 times the measured."}, "notes": ["BoltzTraP2 interpolated the bands from 355 irreducible k-points. The sums over the Fermi surface are at 300 K, without spin–orbit coupling. The plasma frequency is Drude's, unscreened. All electrons are taken to have one mean free path λ, which isn't calculated. Correlations that make electrons heavier are left out.", "These are the figures of the magnetic order that is given, and can change much with that order."], "caution": "The crystal's structure or ground state is in some doubt; see the notes after the results.", "values": {"plasma_frequency_eV": 3.28, "rms_fermi_velocity_1e5_m_per_s": 3.2, "resistivity_times_mean_free_path_1e-16_ohm_m2": 16.4, "lowest_plasma_frequency_eV": 3.27, "highest_plasma_frequency_eV": 3.29, "resistivity_times_mean_free_path_along_best_axis_1e-16_ohm_m2": 16.0, "resistivity_times_mean_free_path_along_worst_axis_1e-16_ohm_m2": 17.1, "spin_polarisation_of_current_percent": -3}, "structure": {"cell": {"a": 5.032, "c": 15.101}, "sites": [["La", "1a", 0, 0, 0], ["La", "2e", 0, 0.5, 0.5], ["La", "2g", 0, 0, 0.329], ["La", "4i", 0, 0.5, 0.1602], ["In", "2h", 0.5, 0.5, 0.3308], ["Ga", "1c", 0.5, 0.5, 0]], "relaxed_in": "r²SCAN", "starting_structure": "a calculated one from the Alexandria database"}, "ground_state": {"method": "r²SCAN", "program": "dft", "energy_above_hull_meV_per_atom": 30, "magnetic_order": "ferromagnetic", "kind_of_order_is_decided_in_this_method": false}, "notes_on_the_results": {"notes": ["The plasma frequency is 3.29 eV in the ab plane and 3.27 along c, with a root mean square of 3.28.", "The resistivity times λ is 16.0 × 10⁻¹⁶ Ω m² in the ab plane and 17.1 along c, with a harmonic mean of 16.4.", "The mean plasma frequency is 2.28 eV for the majority spin and 2.36 eV for the minority spin, which add in squares. In these sums the two spins have 0.74 and 0.55 states per eV and atom, with root-mean-square velocities of 2.94 and 3.52 × 10⁵ m/s. With one relaxation time, the current's spin polarisation is 3%, in favour of the minority spin.", "The remaining notes are on the crystal's structure and ground state.", "The magnetic order is undecided, since the lowest states are too close to rank with confidence. DFT often gives a metal weak moments that the real one lacks, so this one's may not be real."]}, "run_times": {"this_property": ["r²SCAN single point with band energies, 7 runs (12 atoms, 256 k-points, spin-polarised): from 38 s (bands at 30 k-points) to 97 s (bands at 320 k-points) on 16 vCPUs (AMD EPYC), summing to 8.3 min.", "BoltzTraP2, band interpolation and Boltzmann transport, 4 runs (12 atoms): from 5 s (23 bands, 30 irreducible k-points) to 6 s (25 bands, 355 irreducible k-points) on 4 vCPUs (AMD EPYC), summing to 22 s.", "Together these used 2.3 vCPU-hours."]}}